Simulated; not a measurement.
{"formula": "K3BAs2", "space_group": "C2/c", "property": "point defect", "of": {"defect": "O on As's site"}, "method": {"name": "HSE06 supercell at one k-point, with the atoms held where r²SCAN+rVV10 left them after a search in PBEsol, and corrected for its size", "program": "VASP 6.6.1, with our DFT code for the band gap and the permittivities, and pydefect 0.10.1 for the correction"}, "notes": ["Charges from +1 to −1 were calculated, in a supercell of 48 atoms whose images lie 10.5 Å apart. There, at one mean-value k-point, away from Γ, VASP relaxed ten defect structures with PBEsol, and then, with r²SCAN+rVV10, the best at each charge that the defect held. A relaxation stops, often at its first step in the second functional, once it is predicted to gain under 4 meV more in the first or 8 meV in the second, and that gain is counted. One that runs out of steps may have up to 50 meV left. The size correction (after Kumagai and Oba) uses a static permittivity of 6.6 to 11.4 by axis.", "Only the nearest neighbours are listed, so longer bonds may be left out.", "The remaining notes are on the crystal's structure and ground state.", "The gap in r²SCAN+rVV10 is typically 20 to 30% too narrow, by our tests."], "caution": "Some of these results are doubtful; see the notes after them.", "values": {"host_band_gap_eV": 2.1, "stable_charges": [1, 0, -1], "transition_levels": [{"charges": "+1/0", "above_valence_band_eV": 1.9, "below_conduction_band_eV": 0.2}, {"charges": "0/-1", "above_valence_band_eV": 2.06, "below_conduction_band_eV": 0.05}]}, "structure": {"cell": {"a": 9.483, "b": 8.987, "c": 9.194, "beta": 111.88}, "sites": [["K", "4e", 0, 0.1475, 0.25], ["K", "8f", 0.2025, 0.4467, 0.982], ["B", "4e", 0, 0.7838, 0.25], ["As", "8f", 0.1324, 0.2214, 0.6424]], "relaxed_in": "r²SCAN+rVV10", "starting_structure": "a calculated one from the Materials Project"}, "ground_state": {"method": "r²SCAN+rVV10", "program": "our DFT code", "energy_above_hull_meV_per_atom": 0, "magnetic_order": "none"}, "notes_on_the_results": {"notes": ["VASP then ran HSE06 on three of the defect's structures and on the perfect cell, with the atoms held. Those are the states that were stable in r²SCAN or might become so, and the hybrid hasn't tested any other charge. The valence-band top is the perfect cell's highest level, moved by r²SCAN's step from its k-point to the true top, and the gap of 2.1 eV is HSE06's by our DFT code.", "As the Fermi level rises through the gap, the defect's charge goes from +1 to 0, then −1. (+1/0) lies 1.90 eV above the valence-band top and 0.20 eV below the conduction-band bottom. (0/−1) lies 2.06 eV above the valence-band top and 0.05 eV below the conduction-band bottom.", "Counting from the valence-band top, the study from r²SCAN+rVV10's energies, in the same gap, has (+1/0) at 1.71 eV; (0/−1) at 1.93 eV.", "At a charge of +1, it has 1 B at 1.27 Å, where As had 1 B at 1.87 Å, and lies 0.6 Å off the site, and one As atom has moved 1.2 Å towards the defect's site. At a charge of 0, with one unpaired electron and 61% of the atoms' spin on five K, one O, one As and one B, it has 1 B at 1.27 Å, where As had 1 B at 1.87 Å, and lies 1.2 Å off the site. At a charge of −1, it has 1 B at 1.32 Å, where As had 1 B at 1.87 Å, and lies 1.3 Å off the site, and one B atom has moved 1.0 Å towards the defect's site.", "At a charge of −1 the extra electrons spread widely from each of the search's usual starting structures that settled in PBEsol, whose conduction band lies too low. So three distorted starting structures were relaxed again at a k-point where that band lies 0.33 eV higher. The lowest structure that kept those electrons localised was relaxed in r²SCAN+rVV10 at the usual k-point, and kept them there too.", "The charge 0 is stable by only 0.08 eV, which is within this method's error, so it may not be stable at all. The level (0/−1) lies so near the conduction-band bottom that the charge −1 may not be stable."], "on_the_method": {"known_error": "Twenty donors' levels were 0.13 eV from measured ones on average, but the eight deeper than 0.1 eV were 0.3 off and the worst 1.2."}}, "run_times": {"this_property": ["Our DFT code, r²SCAN single point, 2 runs (12 atoms): 8 s (32 k-points) and 21 s (128 k-points) on 4 vCPUs (AMD EPYC).", "Our DFT code, r²SCAN single point with band energies (12 atoms, 32 k-points, bands at 72 k-points): 10 s on 16 vCPUs (AMD EPYC).", "Our DFT code, r²SCAN single point with band energies, 2 runs (12 atoms, 32 k-points): 11 s (bands at 15 k-points) and 15 s (bands at 21 k-points) on 4 vCPUs (AMD EPYC).", "Our DFT code, HSE06 single point with band energies (12 atoms, 45 k-points, bands at 4 k-points): 2.8 min on 16 vCPUs (AMD EPYC).", "Our DFT code, r²SCAN single point with band energies (12 atoms, 75 k-points, bands at 4 k-points): 11 s on 4 vCPUs (AMD EPYC).", "Our DFT code, r²SCAN DFPT Γ-point phonons, permittivity and Born charges with their ground state (12 atoms, 45 k-points, further k-points of its own for the field's response): 36 s on 16 vCPUs (AMD EPYC).", "pydefect, finite-size charge corrections, 12 runs: 2 to 3 s each on 4 vCPUs, summing to 28 s.", "Its runs, timed or not, include those on the perfect crystal, and the semilocal search for the defect's structures."]}}